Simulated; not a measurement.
{"formula": "Ca2MnSbO6", "space_group": "P2_1/m", "property": "electronic permittivity and Born charges", "method": {"name": "HSE06 perturbation theory, with the ions held, on the structure from r²SCAN+U (U = 1.7 eV on Mn), in its magnetic order", "program": "dft", "known_error": "In our tests of HSE06 on 15 magnetic insulators, beside four in which it gave no value or didn't finish, the electronic permittivity was typically 6% from the measured one, and no crystal's mean error was much over 10%, except in two compounds of Eu, whose values were 20 and 51% too high."}, "notes": ["The indices and the reflectance, at normal incidence, hold well below the gap and above the vibrations, and the polarisability is by Clausius and Mossotti's relation. A single permittivity is a mean over directions, and the single index and the reflectance follow from the mean electronic permittivity. The principal indices are listed lowest first, and the birefringence is their spread.", "Tensors have x along a and y in the plane of a and b, and a Born tensor is that of the atom at its site's listed position, with a row for each direction of the field. An element's sites are numbered in the structure's order.", "The structure's stability wasn't tested in HSE06.", "The values leave out spin–orbit coupling.", "The remaining notes are on the crystal's structure and ground state.", "A real form can lie above another if it is made at high pressure or temperature. DFT can also misrank two forms, as r²SCAN puts rutile above anatase, and hcp Co above bcc.", "In our tests on oxides, the gap in r²SCAN with a U missed measured ones by 0.5 eV on average, and was about as often too wide as too narrow.", "r²SCAN+U can choose the wrong magnetic order, or give one to a crystal that really has none."], "caution": "Some of these results are doubtful; see the notes after them.", "values": {"electronic_permittivity": 4.22, "refractive_index": 2.05, "principal_refractive_indices": [1.957, 2.071, 2.132], "birefringence": 0.176, "reflectance_below_the_gap": 0.119, "electronic_polarisability_Å3_per_formula_unit": 14.6, "electronic_permittivity_tensor": [[3.93, 0, 0.19], [0, 4.55, 0], [0.19, 0, 4.19]], "born_charges_e": [{"site": "Ca1", "mean": 2.43, "tensor": [[2.49, 0, -0.03], [0, 2.35, 0], [-0.3, 0, 2.43]]}, {"site": "Ca2", "mean": 2.44, "tensor": [[2.39, 0, -0.01], [0, 2.39, 0], [0.28, 0, 2.55]]}, {"site": "Mn", "mean": 3.78, "tensor": [[3.11, 0.29, 0.65], [-0.67, 4.49, -0.35], [0.22, 0.09, 3.73]]}, {"site": "Sb", "mean": 5.0, "tensor": [[4.98, -0.47, 0.18], [0.54, 5.11, -0.1], [0.92, -0.22, 4.89]]}, {"site": "O1", "mean": -2.31, "tensor": [[-1.89, 0, -0.05], [0, -3.3, 0], [-0.16, 0, -1.74]]}, {"site": "O2", "mean": -2.44, "tensor": [[-1.68, 0, 0.14], [0, -4.16, 0], [0.26, 0, -1.48]]}, {"site": "O3", "mean": -2.28, "tensor": [[-2.48, -0.05, -0.86], [-0.07, -1.59, -0.14], [-0.91, -0.13, -2.78]]}, {"site": "O4", "mean": -2.16, "tensor": [[-2.22, 0.12, 0.42], [0.03, -1.85, -0.09], [0.29, -0.08, -2.41]]}]}, "structure": {"cell": {"a": 5.525, "b": 7.615, "c": 5.613, "beta": 93.96}, "sites": [["Ca", "2e", 0.0205, 0.25, 0.56], ["Ca", "2e", 0.5081, 0.25, 0.0388], ["Mn", "2a", 0, 0, 0], ["Sb", "2d", 0.5, 0, 0.5], ["O", "2e", 0.6018, 0.25, 0.4625], ["O", "2e", 0.9194, 0.25, 0.9653], ["O", "4f", 0.1977, 0.0473, 0.2966], ["O", "4f", 0.32, 0.0497, 0.7787]], "relaxed_in": "r²SCAN+U (U = 1.7 eV on Mn)", "starting_structure": "a calculated one from the Materials Project"}, "ground_state": {"method": "r²SCAN+U", "program": "dft", "energy_above_hull_meV_per_atom": 14, "magnetic_order": "antiferromagnetic"}, "notes_on_the_results": {"notes": ["Where the gap without exact exchange is narrow or closed, as it is here, HSE06's electronic permittivity can be far off.", "The remaining notes are on the crystal's structure and ground state.", "Another structure of this formula, one from the Materials Project in space group P-1, lies 13 meV per atom below the crystal."]}, "run_times": {"this_property": ["HSE06 single point (40 atoms, 16 k-points, spin-polarised): 15 min on 16 vCPUs (AMD EPYC).", "HSE06 DFPT permittivity and Born charges with their ground state (40 atoms, 16 k-points, spin-polarised): 69 min on 32 vCPUs (AMD EPYC).", "Together these used 41 vCPU-hours."]}}